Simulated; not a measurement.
{"conductor": "Al3Sc (L12)", "boundary": "Σ5 (210)[001] symmetric tilt boundary", "disorientation_deg": 36.9, "guest": "P in place of Al", "series": ["The resistance that guests add to the Σ5 (210)[001] symmetric tilt boundary of Al3Sc (L12)", "The resistance that P adds to conductors' grain boundaries"], "method": "Landauer transmission at zero bias between two semi-infinite perfect crystals, from plane-wave PAW DFT in our DFT code, in r²SCAN, PBEsol and LAK (the meta-GGA of Lebeda, Aschebrock and Kümmel), all on one structure. The junction's potential comes from a slab of 106 atoms, with about 15 Å or more of each crystal, k-points that span 38 Å or more, a Gaussian smearing of 0.1 eV and no search for lower electronic states. Each crystal's potential comes from a bulk run of its own. The plane waves fade out smoothly around 330 eV in r²SCAN, 300 eV in PBEsol and 570 eV in LAK. The conductance per area, G, is averaged over the electrons' energies at 300 K, with the atoms at rest, and is summed over 961 inequivalent k-points in r²SCAN, which the program refined. With G₁ and G₂ the perfect crystals' ballistic conductances, the specific resistance is 1/G − (1/G₁ + 1/G₂)/2, a formula that takes the arriving electrons' directions to be randomised. 1 fΩ m² is 10⁻¹⁵ Ω m². Those sizes and methods are of the cell with 2.68 guests per nm². The clean boundary has the same cutoffs, in its own repeat.", "structure_found_by": "The clean boundary is flat, ordered and at 0 K. 1,721 trials on interatomic potentials, ranked by the learned potential PET-MAD, proposed its forms, at the crystal's own composition. r²SCAN relaxed the best in a periodic bicrystal, whose boundaries are about 13 Å apart, and this is the lowest that ended soundly, or the simplest that ties with it. It was then set between two perfect crystals at r²SCAN's lattice, which were held at the offset of that bicrystal's grains, and r²SCAN relaxed the 20 Å between them again, in a slab with about 7 Å or more of each. At 0.89 guests per nm², a learned potential proposed the guest's sites, r²SCAN relaxed 6 of them, and the lowest sound one was taken. Each denser cell starts from that site in a smaller repeat, with no new search, so it needn't be the lowest form at its coverage, and whether it would form wasn't calculated. Every cell was relaxed as a bicrystal with guests at one of its two boundaries, whose grains could part and slide, and then between perfect crystals as the clean one was. The guests are an ordered array, and not a random one. The dilute guest had no moment over 0.1 μB, so no cell has spin.", "tests": "On 15 ordered grain boundaries in 11 conductors, 25 Å of each crystal in the slab changed the resistance by at most 0.5%. Relaxing a region about 10 Å thicker around each of those boundaries changed its resistance by at most 2%. As a second code, SIESTA with TBtrans repeated 200 of our smaller ordered boundaries in PBEsol, on the same structures and by the same formula. Of those, 95 had a guest, and 183 were drawn at random. It gave no result on 2 more. Our DFT code's whole resistance differed from SIESTA's by a median 1.3%, and by at most 20%. In seven null tests, in which the guest was the host's own atom in a shaken supercell, the resistance came within 1.5% of the clean boundary's, and our margin for a real change is twice that. Without the refined run, what the guests add in the main method moved by a median 0.2% of the clean boundary's resistance, and by at most 3%, in 51 cells of 19 cases. A null test at copper's coherent twin was then 3.6% off, so without that run the margin is 7% at a boundary that reflects under a tenth.", "lab_check": "We found no usable measurement of what a known amount of an impurity adds to a boundary's resistance. On elemental metals' clean boundaries this method missed its lab check, as in earlier studies, since real polycrystals resisted up to several times as much.", "the_dilute_site": {"about": "In r²SCAN, PBEsol and RPBE, on r²SCAN's structures, scaled to each method's lattice, at a fixed length and at 0 K. A negative energy favours the boundary over the guest's lowest such site in the bulk. In 20 tests, twice the area moved such an energy by about 0.04 eV on average (3 to 6% of the mean size), and by 0.2 eV at most. The lab check above isn't of these energies.", "sort": "in place of Al", "distance_from_the_boundary's_plane_A": 2.25, "segregation_energy_eV": {"r²SCAN": -0.97, "PBEsol": -0.88, "RPBE": -0.86}}, "by_coverage": [{"guests_per_nm2": 0.89, "guests'_spacing_along_their_rows_and_between_those_A": [9.1, 12.3], "doubts": ["Some of these results are doubtful; see the notes after them."], "results": {"r²SCAN": {"specific_resistance_fOhm_m2": 1.7, "conductance_per_fOhm_m2": 0.2908, "perfect_crystal's_ballistic_conductance_per_fOhm_m2": 0.576, "percent_of_channels_reflected": 49.5, "program's_estimate_of_the_k_sum's_error_in_the_conductance_percent": 0.6}, "PBEsol": {"specific_resistance_fOhm_m2": 1.64, "conductance_per_fOhm_m2": 0.2972, "perfect_crystal's_ballistic_conductance_per_fOhm_m2": 0.579, "percent_of_channels_reflected": 48.7, "program's_estimate_of_the_k_sum's_error_in_the_conductance_percent": 0.8}, "LAK": {"specific_resistance_fOhm_m2": 1.73, "conductance_per_fOhm_m2": 0.2885, "perfect_crystal's_ballistic_conductance_per_fOhm_m2": 0.575, "percent_of_channels_reflected": 49.8, "program's_estimate_of_the_k_sum's_error_in_the_conductance_percent": 0.7}}, "clean_boundary's_specific_resistance_fOhm_m2": {"r²SCAN": 1.54, "PBEsol": 1.48, "LAK": 1.56}, "added_resistance_fOhm_m2": {"r²SCAN": 0.17, "PBEsol": 0.16, "LAK": 0.16}, "added_as_percent_of_the_clean": {"r²SCAN": 11, "PBEsol": 11, "LAK": 10}, "agreement": "All 3 methods with a value have it raise the resistance, by 10% to 11%.", "in_r²SCAN": {"guest's_neighbours_within_1.25_times_its_shortest_bonds_A": {"Al": [2.51, 2.66, 2.73, 2.73, 2.75], "Sc": [2.77, 2.77, 2.78, 2.78]}, "widening_over_the_clean_boundary_A": -0.05, "grains'_slide_from_the_start_A": 0.01, "largest_change_in_a_distance_under_3.5_A_from_the_start_A": 0.02, "guest's_Bader_charge_e": "left out, as the program doubted its basins"}, "notes_on_the_results": {"doubts": ["In r²SCAN and PBEsol and LAK this cell or the clean one lacks the second, refined self-consistent run, so their difference is less sure."]}}, {"guests_per_nm2": 2.68, "guests'_spacing_along_their_rows_and_between_those_A": [4.1, 9.1], "doubts": ["Some of these results are doubtful; see the notes after them."], "results": {"r²SCAN": {"specific_resistance_fOhm_m2": 2.04, "conductance_per_fOhm_m2": 0.2648, "perfect_crystal's_ballistic_conductance_per_fOhm_m2": 0.575, "percent_of_channels_reflected": 54.0, "program's_estimate_of_the_k_sum's_error_in_the_conductance_percent": 0.7}, "PBEsol": {"specific_resistance_fOhm_m2": 1.95, "conductance_per_fOhm_m2": 0.2717, "perfect_crystal's_ballistic_conductance_per_fOhm_m2": 0.578, "percent_of_channels_reflected": 53.0, "program's_estimate_of_the_k_sum's_error_in_the_conductance_percent": 0.7}, "LAK": {"specific_resistance_fOhm_m2": 2.06, "conductance_per_fOhm_m2": 0.2626, "perfect_crystal's_ballistic_conductance_per_fOhm_m2": 0.573, "percent_of_channels_reflected": 54.2, "program's_estimate_of_the_k_sum's_error_in_the_conductance_percent": 0.7}}, "clean_boundary's_specific_resistance_fOhm_m2": {"r²SCAN": 1.54, "PBEsol": 1.48, "LAK": 1.56}, "added_resistance_fOhm_m2": {"r²SCAN": 0.5, "PBEsol": 0.47, "LAK": 0.5}, "added_as_percent_of_the_clean": {"r²SCAN": 33, "PBEsol": 32, "LAK": 32}, "agreement": "All 3 methods with a value have it raise the resistance, by 32% to 33%.", "in_r²SCAN": {"guest's_neighbours_within_1.25_times_its_shortest_bonds_A": {"Al": [2.51, 2.62, 2.64, 2.72, 2.72], "Sc": [2.77, 2.77, 2.8, 2.8]}, "widening_over_the_clean_boundary_A": -0.15, "grains'_slide_from_the_start_A": 0.04, "largest_change_in_a_distance_under_3.5_A_from_the_start_A": 0.15, "guest's_Bader_charge_e": "left out, as the program doubted its basins"}, "notes_on_the_results": {"doubts": ["In r²SCAN and PBEsol and LAK this cell or the clean one lacks the second, refined self-consistent run, so their difference is less sure."]}}], "the_boundary": {"about": "In r²SCAN, for the clean boundary in the periodic bicrystal. A bond joins unlike atoms within 3.61 Å. An atom is disturbed if its neighbours lie, as a root mean square, over a tenth of the shortest bond from their places in either grain.", "lattice_constants_A": [4.087, 4.087, 4.087], "energy_J_m2": 0.9, "excess_volume_A3_per_A2": 0.41, "repeat's_area_A2": 37.3, "the_boundary's_plane_is": "a glide plane", "disturbed_atoms_per_nm2": 26.8, "net_bonds_missing_per_nm2": 0.0, "shortest_distances_A": {"bicrystal": {"Al–Al": 2.56, "Al–Sc": 2.85, "Sc–Sc": 4.0}, "bulk": {"Al–Al": 2.89, "Al–Sc": 2.89, "Sc–Sc": 4.09}}}, "structure_at_2.68_guests_per_nm2": {"guest's_place_among_the_atoms_between_counted_from_0": 16, "repeat_in_the_plane_A": [[4.0866, 0.0, 0.0], [0.0, 9.1379, 0.0]], "lower_crystal": {"fills_the_heights_below_A": 3.413, "vectors_A": [[4.0866, 0.0, 0.0], [0.0, 9.1379, 0.0], [0.0, -3.6552, 1.8276]], "atoms_A": [["Sc", 0.0, 1.366, 4.784], ["Al", 2.043, -0.462, 5.697], ["Al", 2.043, 2.28, 6.611], ["Al", 0.0, 0.452, 7.525]]}, "atoms_between_A": [["Al", 0.0, 7.764, 3.871], ["Al", 2.043, 3.19, 3.878], ["Al", 2.043, 5.931, 4.785], ["Sc", 0.0, 1.367, 4.797], ["Al", 0.0, 4.108, 5.702], ["Al", 2.043, 8.68, 5.702], ["Sc", 0.0, 6.854, 6.612], ["Al", 2.043, 2.278, 6.623], ["Al", 2.043, 5.011, 7.509], ["Al", 0.0, 0.431, 7.576], ["Al", 2.043, 7.753, 8.419], ["Sc", 0.0, 3.194, 8.452], ["Al", 0.0, 5.877, 9.247], ["Al", 2.043, 1.339, 9.349], ["Al", 2.043, 4.146, 10.265], ["Sc", 0.0, 8.557, 10.405], ["P", 2.043, 6.699, 10.841], ["Al", 0.0, 2.393, 11.24], ["Al", 2.043, 0.774, 11.935], ["Sc", 0.0, 5.389, 12.175], ["Al", 2.043, 3.177, 12.911], ["Al", 2.044, 7.672, 13.153], ["Sc", 0.0, 0.631, 14.004], ["Al", 2.044, 5.275, 14.323], ["Al", 0.0, 6.937, 14.962], ["Al", 2.044, 2.215, 15.323], ["Al", 2.044, 8.693, 15.908], ["Sc", 0.0, 4.139, 15.968], ["Al", 0.0, 1.378, 16.895], ["Al", 2.044, 5.974, 16.923], ["Sc", 0.0, 7.792, 17.792], ["Al", 2.044, 3.246, 17.842], ["Al", 2.044, 0.487, 18.706], ["Al", 0.001, 5.053, 18.721], ["Al", 2.044, 6.898, 19.641], ["Sc", 0.0, 2.31, 19.647], ["Al", 0.001, 8.715, 20.547], ["Al", 2.044, 4.141, 20.57], ["Al", 2.044, 1.398, 21.472], ["Sc", 0.001, 5.973, 21.468], ["Al", 0.001, 3.227, 22.388], ["Al", 2.044, 7.8, 22.375]], "upper_crystal": {"fills_the_heights_above_A": 22.847, "vectors_A": [[-4.0866, 0.0, 0.0], [0.0, -9.1379, 0.0], [0.0, 3.6552, 1.8276]], "atoms_A": [["Sc", 4.087, 7.798, 17.821], ["Al", 2.044, 9.625, 18.735], ["Al", 2.044, 6.884, 19.649], ["Al", 4.087, 8.712, 20.563]]}}, "run_times": ["r²SCAN relaxation between two leads, in our DFT code (74 atoms): 8 s on one H200.", "r²SCAN relaxation of a bicrystal and its third vector, in our DFT code (168 atoms): 182 s on 32 vCPUs (Intel Xeon).", "r²SCAN relaxation of a bicrystal and its third vector, in our DFT code (168 atoms): 9 s on one H200.", "r²SCAN relaxation between two leads, in our DFT code, 2 runs (74 to 222 atoms): 93 to 109 s each on 32 vCPUs (AMD EPYC, Intel Xeon).", "r²SCAN transmission in our DFT code (318 atoms): 395 s on one H100.", "PBEsol transmission in our DFT code (318 atoms): 336 s on one H100.", "LAK transmission in our DFT code (318 atoms): 590 s on one H100.", "r²SCAN transmission in our DFT code, 2 runs (106 atoms): 615 to 943 s each on 32 vCPUs (AMD EPYC, Intel Xeon).", "PBEsol transmission in our DFT code, 2 runs (106 atoms): 257 to 566 s each on 32 vCPUs (AMD EPYC).", "LAK transmission in our DFT code, 2 runs (106 atoms): 768 to 2,437 s each on 32 vCPUs (AMD EPYC, Intel Xeon).", "r²SCAN relaxation of a bicrystal and its third vector, in our DFT code, 2 runs (56 atoms): 24 to 42 s each on 16 vCPUs (AMD EPYC)."]}